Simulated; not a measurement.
{"material": "Pt₃Sn(111) on Mg₂SiO₄(100) (olivine structure)", "family": "metal films on oxides and halides", "design": {"metal": "Pt3Sn(111)", "substrate": "Mg2SiO4(100)"}, "interface": "Pt₃Sn(111) on Mg₂SiO₄(100) (olivine structure)", "metal_structure": "L1₂", "model": "A clean film on a clean face, at 0 K. It is strained to a common cell with at least six of its atoms to a layer, and never to a smaller one or a multiple of that, even where the two lattices match, so it usually meets the face at many different sites. The work of adhesion is the work to part them, or twice the metal's surface energy if that is less. The contact angle follows from it by the Young–Dupré equation.", "method": "r²SCAN+rVV10 with PAW at 450 eV, in the DFT code. The learned potential PET-MAD searched for the face's reconstruction and the film's placing, and DFT relaxed the lowest that it found, with the ceramic's lower half held and the film's outer layers rigid. There is no dipole correction. Each material's crystal and surface energy, and an insulator's band edges, were calculated once beforehand, and aren't among this design's timed runs.", "check_against_measurements": {"summary": "The work of adhesion was compared with published wetting, mostly read at second hand (Harding 1970, Ogino 1973, Li 1992, Gladkikh 2015, and others). Nearly all is of liquid drops, whose works were divided by 0.78, the median ratio of the liquids' measured tensions to the calculated surface energies. On 46 pairs, changes were 0.73 J/m² off, against 0.84 for predicting none, but changes of substrate alone were no better than predicting none, and Fe, Co and Ni on silica came out about 1 J/m² too low. So the least change is supported only for a change of metal. A single contact angle, fitted to all pairs, does better, at 0.60. Pairs that reacted in the laboratory were left out, though some are allowed here, such as Ti on MgO. The angle was not scored, and the height and the barrier are unchecked. Three pairs that were found later, on Y₂O₃ and BaTiO₃, were missed by 0.4 to 0.6 J/m², and leave those figures nearly as they are. Only 16 of the listed crystals were compared, so the rest are unchecked, as are films of Sb, Bi and compounds.", "properties": {"work of adhesion": {"bar": "missed, with an error in a change of 0.73 J/m² where at most 0.45 was allowed, and 73% of signs right where 80% were needed", "least_change_taken_as_resolved": "0.8 J/m²"}}, "failed": {"a work of adhesion's change between two substrates": "an error in a change of 0.68 J/m², against a bar of 0.45 and 0.60 for predicting no change"}}, "warnings": ["The film is perfectly ordered, and none of its elements is let gather at a face. Its contact angle is only formal."], "work_of_adhesion_J_per_m2": 1.14, "work_to_part_J_per_m2": 1.14, "work_to_part_before_sides_relax_J_per_m2": 1.37, "work_to_part_by_PET_MAD_J_per_m2": 0.7, "given_back_as_sides_relax_J_per_m2": {"film": 0.06, "ceramic": 0.17}, "contact_angle_degrees": 109, "metal_surface_energy_J_per_m2": 1.71, "ceramic_surface_energy_mean_of_both_faces_J_per_m2": 1.37, "first_layer_above_highest_ceramic_atom_angstrom": 2.27, "first_layer_to_nearest_ceramic_atom": {"Pt–Mg": {"least_angstrom": 2.59, "mean_angstrom": 3.18, "film_atoms": 6, "film_atoms_near_the_least": 3, "near_means_within_angstrom": 0.35}, "Pt–O": {"least_angstrom": 2.7, "mean_angstrom": 3.33, "film_atoms": 6, "film_atoms_near_the_least": 2, "near_means_within_angstrom": 0.35}, "Pt–Si": {"least_angstrom": 3.66, "mean_angstrom": 4.08, "film_atoms": 6, "film_atoms_near_the_least": 4, "near_means_within_angstrom": 0.35}, "Sn–Mg": {"least_angstrom": 3.02, "mean_angstrom": 3.03, "film_atoms": 2, "film_atoms_near_the_least": 2, "near_means_within_angstrom": 0.35}, "Sn–O": {"least_angstrom": 2.33, "mean_angstrom": 2.33, "film_atoms": 2, "film_atoms_near_the_least": 2, "near_means_within_angstrom": 0.35}, "Sn–Si": {"least_angstrom": 3.5, "mean_angstrom": 3.5, "film_atoms": 2, "film_atoms_near_the_least": 2, "near_means_within_angstrom": 0.35}}, "in_the_top_angstrom_of_a_cell_of_the_bare_face": "1 Mg, 2 O and 1 Si", "area_angstrom2": 56.5, "film_principal_strains": [0.0503, -0.0341], "angle_as_laid_between_film_shortest_in_plane_bond_and_face_shortest_repeat_degrees": 32.1, "k_mesh": [4, 3, 1], "electron_barrier_with_HSE06_edges_eV": 3.71, "ceramic_HSE06_gap_on_its_mesh_eV": 6.75, "barrier_range_over_the_middle_atoms_eV": 0.29, "barrier_definition": "The bulk's HSE06 conduction edge, lined up on the electrostatic potential at the slab's middle atoms, less the slab's r²SCAN+rVV10 Fermi level. The range is the span of those atoms' line-ups. That span is between single sites of a thin, relaxed slab, and isn't the mean's error. In 173 test designs the innermost atoms alone moved the mean by at most about 0.25 eV.", "bulk_HSE06_and_r2SCAN_edges_seconds_on_16_CPUs": 66, "crystals": ["Mg₂SiO₄ is indexed in Pnma, with a = 10.146 Å, b = 5.956 Å, c = 4.743 Å, as DFT relaxed it. It started from the Crystallography Open Database's entry 9014297, which PET-MAD relaxed first.", "Pt₃Sn is indexed in Pm-3m, with a = 4.010 Å, as DFT relaxed it. It started from the Crystallography Open Database's entry 1523555, which PET-MAD relaxed first."], "structure_relaxed_by_PET_MAD": {"cell_angstrom": [[-5.956, 0.0, 0.0], [0.0, -9.486, 0.0], [0.0, 0.0, 29.323]], "elements": ["Mg", "Mg", "O", "O", "O", "O", "Si", "Si", "O", "O", "O", "O", "Mg", "Mg", "Mg", "Mg", "O", "O", "O", "O", "Si", "Si", "O", "O", "O", "O", "Mg", "Mg", "Mg", "Mg", "O", "O", "O", "O", "Si", "Si", "O", "O", "O", "O", "Mg", "Mg", "Mg", "Mg", "O", "O", "O", "O", "Si", "Si", "O", "O", "O", "O", "Mg", "Mg", "Pt", "Pt", "Pt", "Pt", "Pt", "Pt", "Sn", "Sn", "Pt", "Pt", "Pt", "Pt", "Pt", "Pt", "Sn", "Sn", "Pt", "Pt", "Pt", "Pt", "Pt", "Pt", "Sn", "Sn", "Pt", "Pt", "Pt", "Pt", "Pt", "Pt", "Sn", "Sn"], "positions_angstrom": [[-1.492, -2.17, 5.5], [-1.492, -6.914, 5.5], [-3.137, -1.334, 5.678], [-3.137, -6.077, 5.678], [-5.801, -1.334, 5.678], [-5.801, -6.078, 5.678], [-4.469, -1.987, 6.356], [-4.469, -6.73, 6.356], [-4.469, -3.578, 6.511], [-4.469, -8.321, 6.511], [-1.491, -3.488, 6.859], [-1.491, -8.232, 6.859], [-5.908, -4.72, 7.341], [-5.908, -9.463, 7.341], [-3.03, -4.72, 7.342], [-3.03, -9.463, 7.342], [-4.469, -1.28, 7.875], [-4.469, -6.024, 7.875], [-1.491, -1.132, 8.245], [-1.491, -5.875, 8.245], [-1.49, -2.739, 8.363], [-1.49, -7.482, 8.363], [-2.788, -3.445, 9.05], [-2.788, -8.188, 9.05], [-0.193, -3.444, 9.05], [-0.193, -8.188, 9.05], [-4.467, -2.413, 9.618], [-4.467, -7.156, 9.618], [-1.498, -0.039, 10.22], [-1.487, -4.782, 10.223], [-3.175, -1.077, 10.747], [-3.174, -5.807, 10.756], [-5.768, -1.065, 10.752], [-5.766, -5.819, 10.745], [-4.465, -0.36, 11.446], [-4.478, -5.102, 11.451], [-4.465, -3.492, 11.521], [-4.474, -8.237, 11.52], [-1.435, -3.668, 11.957], [-1.546, -8.41, 11.95], [-0.02, -2.349, 12.463], [-0.043, -7.118, 12.478], [-2.944, -2.378, 12.48], [-2.965, -7.091, 12.46], [-4.462, -1.105, 12.938], [-4.483, -5.847, 12.941], [-1.491, -1.231, 13.3], [-1.497, -5.976, 13.3], [-1.481, -4.388, 13.466], [-1.507, -9.127, 13.46], [-2.834, -3.73, 14.078], [-2.866, -8.487, 14.177], [-0.124, -3.754, 14.196], [-0.159, -8.464, 14.078], [-4.384, -4.778, 14.547], [-4.556, -9.493, 14.513], [-7.431, -5.506, 17.02], [-4.505, -10.302, 17.008], [-6.177, -8.073, 16.935], [-3.357, -12.826, 16.897], [-4.532, -5.903, 16.958], [-7.634, -10.554, 16.964], [-2.873, -7.99, 16.532], [-6.094, -12.691, 16.518], [-4.546, -7.517, 19.245], [-7.515, -12.263, 19.202], [-3.015, -9.807, 19.278], [-5.95, -5.067, 19.259], [-7.593, -7.369, 19.229], [-4.615, -12.114, 19.238], [-6.132, -9.769, 19.15], [-3.12, -5.016, 19.147], [-7.507, -9.101, 21.508], [-4.529, -13.844, 21.508], [-3.04, -6.729, 21.508], [-6.018, -11.472, 21.508], [-4.529, -9.101, 21.508], [-7.507, -13.844, 21.508], [-6.018, -6.729, 21.508], [-3.04, -11.472, 21.508], [-7.507, -5.939, 23.823], [-4.529, -10.682, 23.823], [-6.018, -8.31, 23.823], [-3.04, -13.053, 23.823], [-4.529, -5.939, 23.823], [-7.507, -10.682, 23.823], [-3.04, -8.31, 23.823], [-6.018, -13.053, 23.823]]}, "structure_relaxed_by_DFT": {"cell_angstrom": [[-5.956, 0.0, 0.0], [0.0, -9.486, 0.0], [0.0, 0.0, 29.323]], "elements": ["Mg", "Mg", "O", "O", "O", "O", "Si", "Si", "O", "O", "O", "O", "Mg", "Mg", "Mg", "Mg", "O", "O", "O", "O", "Si", "Si", "O", "O", "O", "O", "Mg", "Mg", "Mg", "Mg", "O", "O", "O", "O", "Si", "Si", "O", "O", "O", "O", "Mg", "Mg", "Mg", "Mg", "O", "O", "O", "O", "Si", "Si", "O", "O", "O", "O", "Mg", "Mg", "Pt", "Pt", "Pt", "Pt", "Pt", "Pt", "Sn", "Sn", "Pt", "Pt", "Pt", "Pt", "Pt", "Pt", "Sn", "Sn", "Pt", "Pt", "Pt", "Pt", "Pt", "Pt", "Sn", "Sn", "Pt", "Pt", "Pt", "Pt", "Pt", "Pt", "Sn", "Sn"], "positions_angstrom": [[-1.492, -2.17, 5.5], [-1.492, -6.914, 5.5], [-3.137, -1.334, 5.678], [-3.137, -6.077, 5.678], [-5.801, -1.334, 5.678], [-5.801, -6.078, 5.678], [-4.469, -1.987, 6.356], [-4.469, -6.73, 6.356], [-4.469, -3.578, 6.511], [-4.469, -8.321, 6.511], [-1.491, -3.488, 6.859], [-1.491, -8.232, 6.859], [-5.908, -4.72, 7.341], [-5.908, -9.463, 7.341], [-3.03, -4.72, 7.342], [-3.03, -9.463, 7.342], [-4.469, -1.28, 7.875], [-4.469, -6.024, 7.875], [-1.491, -1.132, 8.245], [-1.491, -5.875, 8.245], [-1.49, -2.739, 8.363], [-1.49, -7.482, 8.363], [-2.788, -3.445, 9.05], [-2.788, -8.188, 9.05], [-0.193, -3.444, 9.05], [-0.193, -8.188, 9.05], [-4.467, -2.413, 9.618], [-4.467, -7.156, 9.618], [-1.498, -0.036, 10.192], [-1.492, -4.778, 10.193], [-3.169, -1.069, 10.76], [-3.176, -5.801, 10.757], [-5.773, -1.059, 10.758], [-5.78, -5.812, 10.757], [-4.467, -0.357, 11.443], [-4.483, -5.098, 11.442], [-4.47, -3.489, 11.536], [-4.48, -8.234, 11.542], [-1.447, -3.663, 11.973], [-1.546, -8.406, 11.97], [-0.03, -2.34, 12.438], [-0.054, -7.099, 12.474], [-2.945, -2.362, 12.48], [-2.967, -7.079, 12.438], [-4.47, -1.106, 12.937], [-4.484, -5.847, 12.934], [-1.487, -1.222, 13.326], [-1.511, -5.967, 13.321], [-1.486, -4.378, 13.476], [-1.517, -9.118, 13.473], [-2.824, -3.696, 14.112], [-2.883, -8.484, 14.197], [-0.122, -3.746, 14.208], [-0.188, -8.429, 14.126], [-4.37, -4.773, 14.504], [-4.589, -9.492, 14.485], [-7.462, -5.499, 16.962], [-4.5, -10.261, 16.954], [-6.193, -8.061, 16.804], [-3.325, -12.8, 16.779], [-4.525, -5.88, 16.881], [-7.575, -10.553, 16.882], [-2.891, -7.977, 16.478], [-6.068, -12.716, 16.478], [-4.548, -7.583, 19.11], [-7.525, -12.334, 19.072], [-2.997, -9.868, 19.197], [-5.95, -5.122, 19.179], [-7.569, -7.424, 19.106], [-4.602, -12.164, 19.108], [-6.125, -9.829, 19.088], [-3.123, -5.079, 19.088], [-7.486, -9.125, 21.406], [-4.508, -13.868, 21.406], [-3.019, -6.753, 21.406], [-5.997, -11.496, 21.406], [-4.508, -9.125, 21.406], [-7.486, -13.868, 21.406], [-5.997, -6.753, 21.406], [-3.019, -11.496, 21.406], [-7.486, -5.963, 23.721], [-4.508, -10.706, 23.721], [-5.997, -8.334, 23.721], [-3.019, -13.078, 23.721], [-4.508, -5.963, 23.721], [-7.486, -10.706, 23.721], [-3.019, -8.334, 23.721], [-5.997, -13.078, 23.721]]}, "notes_on_the_results": {"warnings": ["The ceramic's top, from which the height is taken, is at its highest Mg, and 0.21 Å above the bare face's. Of the atoms in its outer 1 Å, 2 of 2 Mg have risen by 0.19 to 0.21 Å. The rest have kept their heights within 0.1 Å."]}, "run_times": ["search of a film's placings with PET-MAD (88 atoms): 68 s on 16 vCPUs (AMD EPYC).", "r²SCAN+rVV10 relaxation of a slab, 5 runs (32 to 88 atoms): 87 to 347 s each on 16 vCPUs (AMD EPYC, Intel Xeon).", "r²SCAN+rVV10 levels of a slab (88 atoms): 53 s on 16 vCPUs (AMD EPYC)."]}